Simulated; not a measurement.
{"material": "LaPd₃ on 4H-SiC(000-1)", "family": "contacts to silicon carbide", "design": {"semiconductor": "4H-SiC", "face": "(000-1)", "contact": "LaPd3"}, "name": "LaPd₃ on 4H-SiC(000-1)", "semiconductor": "4H-SiC", "semiconductor_face": "(000-1)", "contact": "LaPd3", "contact_structure": "relaxed from COD 1523422", "contact_space_group": "Pm-3m", "spin": "none, so any magnetic order is left out", "terminating_element": null, "segregated_element": null, "method": "Periodic cells of alternating semiconductor and contact, each with two interfaces and its own orientation of the contact, which takes the strain. The learned potential PET-MAD chose each cell's endings and arrangement. Our DFT code then relaxed all but the semiconductor's middle in r²SCAN (PAW, 480 eV). A barrier joins r²SCAN's Fermi level to the bulk's HSE06 band edges through the electrostatic potential in that middle, with spin–orbit coupling in the valence edge. It is the named face's, and the interface energy is the mean of that face's and the opposite one's. The interface energy is against the bulk semiconductor and the strained contact, whose strain energy is the learned potential's, at the chemical potentials given, which are in the middle of any range that is left free, and against the pure element for any added atoms. That with no reservoir has each cell at the potentials that favour it least, of those that the two crystals allow. A relaxation has settled once its forces are under 0.12 eV/Å and the next step promises under 0.03 eV, or once they are under 0.35 eV/Å and two steps have gained under 0.03 eV.", "check_against_measurements": {"summary": "This method failed its comparison with measurements on such contacts. Against 8 published barriers of cleanly laid or reacted contacts on bare 6H-SiC, it was 0.39 eV off (root mean square), and 0.18 eV too high on average. Seven more, on oxygen-covered 3C-SiC, were 0.71 eV too low. Over all 15, the difference between two contacts was 0.51 eV off, which is worse than the 0.41 eV of predicting none, and had the right sign in only 12 of 23 pairs that differ by 0.2 eV or more. Most compounds, and interface energies, are unchecked. The calculated gaps are 0.11 to 0.14 eV under the measured ones in Hara's thesis (Kyoto University). So these values are this method's, and aren't known to be a real contact's.", "properties": {}}, "notes": ["with one cell, the barrier is that of the arrangement found, and another search could give a different one", "on this polar face the barrier is rough, as the potential's slope in the semiconductor's middle is followed in a straight line to the face", "every interface is clean and at 0 K; the search lets the outer 3 to 4 Å of each crystal mix, which for a reactive metal can take up most or all of the contact, as that may be only 11 Å thick", "the search is short and can miss the lowest arrangement, and the barriers have no image lowering or band bending", "the k-mesh is shifted to leave out the zone's centre, so states at a band's very edge aren't sampled; a negative barrier means that the Fermi level lies in the band, and its size is rough", "VASP supplied the band edges' small steps from the k-mesh to the true extrema, and the spin–orbit shift", "the search could add or remove outer atoms, so the element that meets the contact needn't be the one that usually ends this face"], "electron_barrier_eV": 2.32, "hole_barrier_eV": 0.82, "hse06_band_gap_eV": 3.14, "interface_energy_J_per_m2": 1.01, "interface_energy_with_no_reservoir_J_per_m2": 1.85, "values_are": "means over the cells", "cells_without_a_result": 0, "barrier_standard_error_eV": 0.27, "barrier_standard_error_is": "from the 0.27 eV by which such a contact's cells usually scatter", "chemical_potentials_against_the_elements_eV": {"Si": -0.36, "C": -0.36, "La": -1.66, "Pd": -0.55}, "cells": [{"contact_face": "(111)", "contact_strains_percent": [3.5, 3.5], "area_angstrom2": 32.8, "formula": "C36La6Pd15Si41", "electron_barrier_eV": 2.32, "hole_barrier_eV": 0.82, "interface_energy_J_per_m2": 1.01, "rough_electron_barrier_at_the_opposite_face_eV": 1.52, "k_mesh": [6, 6, 1], "largest_force_eV_per_angstrom": 0.038, "relaxation_settled": true, "thickest_mixed_layer_angstrom": 1.3, "contact_atoms": 21, "contact_atoms_over_3.6_angstrom_from_the_semiconductors": 11, "structure_from_the_learned_potential": {"lattice_angstrom": [[6.152, 0.0, 0.0], [3.076, 5.327, 0.0], [1.587, -0.897, 38.293]], "species": ["Pd", "Pd", "La", "Pd", "Si", "La", "Pd", "Pd", "Si", "Si", "Si", "Si", "Si", "C", "C", "C", "C", "Si", "Si", "Si", "Si", "C", "C", "C", "C", "Si", "Si", "Si", "Si", "C", "C", "C", "C", "Si", "Si", "Si", "Si", "C", "C", "C", "C", "Si", "Si", "Si", "Si", "C", "C", "C", "C", "Si", "Si", "Si", "Si", "C", "C", "C", "C", "Si", "Si", "Si", "Si", "C", "C", "C", "C", "Si", "Si", "Si", "Si", "C", "C", "C", "C", "Si", "Si", "Si", "Si", "C", "C", "C", "C", "Si", "Si", "Si", "La", "Pd", "La", "Pd", "Pd", "Pd", "Pd", "La", "Pd", "Pd", "Pd", "La", "Pd", "Pd"], "cartesian_positions_angstrom": [[6.083, 3.7, -15.93], [1.627, 0.785, -15.935], [2.967, 3.514, -15.668], [4.616, 0.909, -15.528], [6.539, 2.008, -14.22], [5.73, 5.101, -13.334], [8.874, 5.346, -12.858], [4.443, 2.375, -12.857], [2.088, 2.997, -12.665], [9.206, 5.322, -10.442], [4.596, 2.654, -10.441], [1.55, 2.675, -10.397], [3.094, 0.013, -10.327], [6.145, 3.537, -9.783], [1.519, 0.893, -9.786], [3.085, 3.56, -9.749], [4.627, 0.899, -9.733], [6.148, 3.551, -7.878], [1.532, 0.891, -7.879], [3.079, 3.557, -7.872], [4.62, 0.895, -7.857], [4.616, 4.445, -7.254], [7.686, 4.441, -7.254], [3.072, 1.778, -7.255], [6.154, 1.781, -7.244], [3.074, 1.777, -5.356], [4.615, 4.442, -5.354], [6.154, 1.778, -5.35], [7.689, 4.44, -5.356], [4.613, 0.889, -4.724], [6.151, 3.554, -4.721], [1.539, 0.889, -4.72], [3.076, 3.553, -4.724], [4.614, 0.888, -2.832], [6.152, 3.552, -2.832], [1.538, 0.888, -2.832], [3.076, 3.552, -2.832], [0.0, 0.0, -2.209], [7.69, 2.664, -2.209], [6.152, 5.327, -2.209], [4.614, 2.664, -2.209], [0.0, 0.0, -0.315], [7.69, 2.664, -0.315], [6.152, 5.327, -0.315], [4.614, 2.664, -0.315], [4.614, 0.888, 0.315], [6.152, 3.552, 0.315], [1.538, 0.888, 0.315], [3.076, 3.552, 0.315], [4.614, 0.888, 2.203], [6.152, 3.552, 2.203], [1.538, 0.888, 2.203], [3.076, 3.552, 2.203], [3.076, 1.776, 2.826], [4.614, 4.44, 2.826], [6.152, 1.776, 2.826], [7.69, 4.44, 2.826], [3.074, 1.774, 4.727], [4.614, 4.441, 4.727], [6.153, 1.775, 4.727], [7.689, 4.439, 4.721], [4.613, 0.884, 5.351], [6.153, 3.552, 5.351], [1.538, 0.887, 5.361], [3.073, 3.552, 5.351], [4.613, 0.875, 7.245], [3.067, 3.554, 7.245], [6.16, 3.554, 7.245], [1.537, 0.885, 7.264], [4.613, 2.66, 7.831], [6.154, 5.323, 7.877], [9.224, 5.322, 7.877], [7.689, 2.664, 7.877], [4.613, 2.66, 9.704], [3.042, 0.016, 9.799], [1.538, 2.622, 9.798], [0.033, 0.016, 9.799], [6.138, 3.54, 10.366], [3.088, 3.54, 10.366], [4.613, 0.899, 10.368], [1.537, 0.884, 10.416], [4.616, 1.163, 12.233], [5.909, 3.408, 12.231], [3.322, 3.409, 12.232], [1.546, 0.884, 13.114], [7.688, 4.433, 13.513], [4.627, 2.662, 15.172], [3.006, 0.056, 15.624], [1.562, 2.559, 15.62], [0.094, 0.043, 15.603], [6.076, 1.804, 17.794], [7.69, 4.427, 17.864], [3.186, 1.826, 17.841], [4.612, 4.336, 17.798], [3.137, 3.572, 20.201], [1.543, 0.874, 20.075], [6.068, 3.487, 20.136], [4.682, 0.911, 20.201]]}, "structure_relaxed_in_r2scan": {"lattice_angstrom": [[6.152, 0.0, 0.0], [3.076, 5.327, 0.0], [1.533, -0.915, 38.211]], "species": ["Pd", "Pd", "La", "Pd", "Si", "La", "Pd", "Pd", "Si", "Si", "Si", "Si", "Si", "C", "C", "C", "C", "Si", "Si", "Si", "Si", "C", "C", "C", "C", "Si", "Si", "Si", "Si", "C", "C", "C", "C", "Si", "Si", "Si", "Si", "C", "C", "C", "C", "Si", "Si", "Si", "Si", "C", "C", "C", "C", "Si", "Si", "Si", "Si", "C", "C", "C", "C", "Si", "Si", "Si", "Si", "C", "C", "C", "C", "Si", "Si", "Si", "Si", "C", "C", "C", "C", "Si", "Si", "Si", "Si", "C", "C", "C", "C", "Si", "Si", "Si", "La", "Pd", "La", "Pd", "Pd", "Pd", "Pd", "La", "Pd", "Pd", "Pd", "La", "Pd", "Pd"], "cartesian_positions_angstrom": [[6.169, 3.766, -15.865], [1.725, 0.814, -15.866], [3.066, 3.559, -15.64], [4.694, 0.946, -15.538], [6.589, 2.038, -14.225], [5.865, 5.172, -13.239], [8.945, 5.37, -12.876], [4.502, 2.411, -12.878], [2.16, 3.031, -12.619], [9.188, 5.311, -10.439], [4.578, 2.642, -10.44], [1.545, 2.671, -10.388], [3.078, 0.003, -10.332], [6.129, 3.525, -9.791], [1.502, 0.886, -9.791], [3.078, 3.555, -9.747], [4.611, 0.89, -9.743], [6.134, 3.538, -7.88], [1.515, 0.882, -7.88], [3.07, 3.55, -7.871], [4.606, 0.885, -7.862], [4.606, 4.437, -7.253], [7.675, 4.431, -7.257], [3.06, 1.77, -7.257], [6.14, 1.771, -7.239], [3.066, 1.772, -5.356], [4.609, 4.438, -5.354], [6.146, 1.774, -5.348], [7.681, 4.435, -5.356], [4.606, 0.885, -4.726], [6.146, 3.549, -4.722], [1.532, 0.885, -4.722], [3.07, 3.549, -4.727], [4.614, 0.888, -2.832], [6.152, 3.552, -2.832], [1.538, 0.888, -2.832], [3.076, 3.552, -2.832], [0.0, 0.0, -2.209], [7.69, 2.664, -2.209], [6.152, 5.327, -2.209], [4.614, 2.664, -2.209], [0.0, 0.0, -0.315], [7.69, 2.664, -0.315], [6.152, 5.327, -0.315], [4.614, 2.664, -0.315], [4.614, 0.888, 0.315], [6.152, 3.552, 0.315], [1.538, 0.888, 0.315], [3.076, 3.552, 0.315], [4.614, 0.888, 2.203], [6.152, 3.552, 2.203], [1.538, 0.888, 2.203], [3.076, 3.552, 2.203], [3.076, 1.776, 2.826], [4.614, 4.44, 2.826], [6.152, 1.776, 2.826], [7.69, 4.44, 2.826], [3.075, 1.774, 4.727], [4.614, 4.439, 4.727], [6.152, 1.774, 4.727], [7.689, 4.439, 4.721], [4.614, 0.884, 5.351], [6.154, 3.552, 5.35], [1.538, 0.887, 5.36], [3.073, 3.552, 5.35], [4.613, 0.876, 7.243], [3.067, 3.555, 7.243], [6.16, 3.555, 7.243], [1.537, 0.886, 7.261], [4.613, 2.662, 7.83], [6.154, 5.324, 7.878], [9.224, 5.323, 7.878], [7.689, 2.665, 7.878], [4.614, 2.661, 9.696], [3.043, 0.016, 9.796], [1.538, 2.624, 9.796], [0.032, 0.016, 9.796], [6.134, 3.539, 10.371], [3.094, 3.538, 10.372], [4.613, 0.906, 10.372], [1.537, 0.885, 10.427], [4.612, 1.147, 12.233], [5.932, 3.421, 12.234], [3.303, 3.415, 12.233], [1.531, 0.879, 13.087], [7.696, 4.439, 13.534], [4.628, 2.664, 15.102], [2.984, 0.067, 15.596], [1.557, 2.54, 15.596], [0.107, 0.054, 15.584], [6.082, 1.809, 17.778], [7.7, 4.437, 17.789], [3.186, 1.831, 17.806], [4.616, 4.347, 17.779], [3.147, 3.582, 20.167], [1.568, 0.894, 20.079], [6.084, 3.502, 20.101], [4.684, 0.92, 20.166]]}}], "notes_on_the_results": {"notes": ["the search could add or remove atoms at the chemical potentials given, as if from a reservoir, and the interface energy includes what that gained; had the two crystals been their only source, with pure elements left over, the same cells would give 1.85 J/m², or less if those elements reacted in turn"]}, "run_times": ["structure search with the learned potential PET-MAD (98 atoms): 436 s on 16 vCPUs (AMD EPYC).", "r²SCAN relaxation in our DFT code (98 atoms): 203 s on 16 vCPUs (Intel Xeon).", "r²SCAN single point in our DFT code (98 atoms): 324 s on 16 vCPUs (AMD EPYC)."]}